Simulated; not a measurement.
{"formula": "Sr2RhBiN", "space_group": "P4/mmm", "property": "electric field gradients and quadrupole couplings", "method": {"name": "r²SCAN+rVV10", "program": "dft", "known_error": "In our tests on 74 crystals, none a known magnet or with a U, 83 quadrupole couplings lay typically 10% from the measured ones, but small ones can be far off, and in four salts with nearly degenerate d orbitals Fe's Mössbauer splittings were mostly 1.6 to 3 times too large."}, "notes": ["The gradients are for atoms at rest. Vzz is the tensor's principal value of largest size. A coupling is the size of eQVzz/h, for the isotope's tabulated quadrupole moment Q (Stone, IAEA, INDC(NDS)-0833, 2021, and for Bi arXiv:2503.19488). The gradients are calculated with harder PAW data than usual, which can change the gradients at elements other than Bi by about a tenth.", "Spin–orbit coupling is left out, which can move the gradients at and beside Bi. In our tests it moved some heavy elements' by next to nothing, and Bi's in Bi₂Se₃ by over half.", "The gradients are those of the magnetic state, whose order, uneven filling of the orbitals or slight distortion can give a site a gradient or an asymmetry that the structure's symmetry forbids. Where it makes a site's atoms differ, the largest is given. An NQR line leaves out the hyperfine field of that order, which would split it."], "caution": "Some of these results are doubtful; see the notes after them.", "structure": {"cell": {"a": 5.687, "c": 3.75}, "sites": [["Sr", "2e", 0, 0.5, 0.5], ["Rh", "1a", 0, 0, 0], ["Bi", "1c", 0.5, 0.5, 0], ["N", "1b", 0, 0, 0.5]], "relaxed_in": "r²SCAN+rVV10", "starting_structure": "a calculated one from the Alexandria database"}, "values": {"sites": {"Sr": {"Vzz_1e21_V_per_m2": -3.85, "asymmetry": 0.74, "isotope": "87Sr", "quadrupole_coupling_size_MHz": 28.4, "highest_NQR_line_MHz": 4.52}, "Rh": {"Vzz_1e21_V_per_m2": -15.8, "asymmetry": 0.0}, "Bi": {"Vzz_1e21_V_per_m2": 59.5, "asymmetry": 0.0, "Vzz_axis": "along c (towards a neighbouring Bi)", "isotope": "209Bi", "quadrupole_coupling_size_MHz": 607, "highest_NQR_line_MHz": 101}, "N": {"Vzz_1e21_V_per_m2": -5.69, "asymmetry": 0.0, "isotope": "14N", "quadrupole_coupling_size_MHz": 2.81, "highest_NQR_line_MHz": 2.11}}}, "ground_state": {"method": "r²SCAN+rVV10", "program": "dft", "energy_above_hull_meV_per_atom": 69, "magnetic_order": "antiferromagnetic", "kind_of_order_is_decided_in_this_method": false}, "notes_on_the_results": {"notes": ["By Löwdin's projections, Bi's p orbital along the axis of Vzz holds 1.03 electrons, and the two across it 1.30 each on average. These counts move charge from anions to cations, so they compare only between sites with like neighbours, and to about 0.03 electron. In our tests such counts followed large changes of a gradient, but not always those of about 10%.", "At Sr, Rh and N, a coarser mesh of k-points may change the gradient by up to a quarter, or by 0.04 × 10²¹ V/m² where it is small.", "The remaining notes are on the crystal's structure and ground state.", "The magnetic order is undecided, since the lowest states are too close to rank with confidence. Only some starts reach its moments, and DFT often gives such a metal moments that the real one lacks, so this one's may not be real."]}, "run_times": {"this_property": ["r²SCAN+rVV10 single point with electric field gradients, 2 runs (10 atoms, spin-polarised, 800 eV cutoff): 65 s (768 k-points) and 2.1 min (1,728 k-points) on 16 vCPUs (AMD EPYC).", "r²SCAN+rVV10 single point (10 atoms, 512 k-points, spin-polarised): 40 s on 16 vCPUs (AMD EPYC).", "Together these used 62 vCPU-minutes."]}}